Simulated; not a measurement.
{"formula": "Ba2TiGe2O8", "space_group": "P4bm", "property": "the electronic and static permittivities, Born charges and optical vibrations at Γ", "method": {"name": "the dielectric response, starting from the crystal as relaxed in PBE0", "program": "our DFT code", "run_in": "PBE0", "as_run": ["Our DFT code calculated the response to a field and the vibrations at Γ by perturbation theory in PBE0, for the relaxed crystal. The force constants come from a coarser k-mesh than usual, and are corrected by the change that r²SCAN shows between the two."], "by_quantity": ["birefringence: PBE0, of the electrons alone, at long wavelengths; in size", "refractive index: PBE0, of the electrons alone, at long wavelengths"], "in_general": "Perturbation theory gives the electronic permittivity and, except in most magnets, the Born charges. Where it can't take the ground state's functional, another stands in. Harmonic vibrations give the ions' part. Against measurements, r²SCAN's electronic permittivity was typically 5% off (HSE06's 2%), at worst 31% high or 66% low, and the top frequency 3%. Across 120 crystals, r²SCAN's static permittivity was typically 4% off below 20, and 21% above. Our DFT code gives the electrons' response and force constants. A repeat uses VASP. Our own scripts take slopes where runs give only forces or Berry phases, impose symmetry and sum rules, find the modes, and apply Gonze and Lee's formulas."}, "notes": ["Our DFT code calculated the response to a field and the vibrations at Γ by perturbation theory in PBE0, for the relaxed crystal. The force constants come from a coarser k-mesh than usual, and are corrected by the change that r²SCAN shows between the two."], "caution": "Some of these results are doubtful; see the notes after them.", "structure": {"cell": {"a": 8.75, "c": 5.409}, "sites": [["Ba", "4c", 0.172, 0.672, 0], ["Ti", "2a", 0, 0, 0.438], ["Ge", "4c", 0.3678, 0.8678, 0.4748], ["O", "2a", 0, 0, 0.7465], ["O", "2b", 0.5, 0, 0.3409], ["O", "4c", 0.3717, 0.8717, 0.7906], ["O", "8d", 0.081, 0.1984, 0.3268]], "relaxed_in": "PBE0", "starting_structure": "a measured one from the Crystallography Open Database"}, "values": {"electronic_permittivity": 3.09, "static_permittivity": null, "refractive_index": 1.757, "birefringence": 0.016, "lowest_optical_vibration_at_Γ_in_cm⁻¹": 29, "highest_vibration_at_Γ_without_the_longitudinal_shift_in_cm⁻¹": 933, "highest_vibration_at_Γ_with_the_longitudinal_shift_in_cm⁻¹": 970}, "notes_on_the_results": {"notes": ["Electronic permittivity ε∞, with the ions held: 3.11 in the plane of a and b and 3.05 along c, with a mean of 3.09. Well below the gap and above the vibrations, the mean gives a refractive index of 1.757, and the birefringence is 0.016, with the lower index for a field along c.", "Born charges in e, as means over directions, with their range over an element's sites: Ba +2.71, Ti +3.97, Ge +3.19, O −2.13 to −1.57.", "The static permittivity is too unsure to count as a result. It rests on a polar vibration so soft, at 32 cm⁻¹, that a small error in the forces would change it by more than a fifth. As calculated, the static permittivity would be 32.8 in the plane of a and b and 8.50 along c, with a mean of 24.7. The polar vibrations' mean frequency, weighted by what each adds and taken over inverse squares, is only roughly 37 cm⁻¹.", "Optical vibrations at Γ, without the longitudinal shift, run from 29 to 933 cm⁻¹, and number 75. The lowest one's kinetic energy is 100% Ba, and the highest one's 81% O and 17% Ti. With the field that a long polar wave brings, the highest frequency in any direction is 970 cm⁻¹."], "on_the_method": {"caveats": ["The static permittivity is too unsure to count as a result. It rests on a polar vibration so soft, at 32 cm⁻¹, that a small error in the forces would change it by more than a fifth."]}}, "run_times": {"this_calculation": ["Our DFT code, PBE0 DFPT Γ-point phonons with their ground state (26 atoms, 8 k-points): 50 min on 16 vCPUs (Intel Xeon).", "Our DFT code, r²SCAN DFPT Γ-point phonons with their ground state, 2 runs (26 atoms): 9.1 min (8 k-points) and 13 min (24 k-points) on 16 vCPUs (Intel Xeon).", "Our DFT code, PBE0 single point (26 atoms, 8 k-points): 45 s on 16 vCPUs (Intel Xeon).", "Our DFT code, PBE0 DFPT permittivity and Born charges with their ground state (26 atoms, 8 k-points): 7.9 min on 16 vCPUs (AMD EPYC).", "Together these used 22 vCPU-hours."]}}